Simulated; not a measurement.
{"formula": "LiGeTaO5", "space_group": "C2/c", "property": "Bader charges", "method": {"name": "r²SCAN, with Bader's analysis of the density", "program": "our DFT code", "known_error": "In our tests on over 100 crystals, our DFT code's and VASP's mean charges of an element differed by 0.01 e in the median, and by about 0.3 e at most, in perchlorates, where our DFT code's match a calculation with all the electrons."}, "notes": ["A Bader charge is not an oxidation state: in a salt it's usually smaller, and in an alloy it also counts how the atoms share the space.", "Our own script averages the atoms' charges, and gives any maximum of the density on a bond between two like atoms of a non-metal or metalloid to those atoms.", "The values leave out spin–orbit coupling.", "The remaining notes are on the crystal's structure and ground state.", "In a wide-gap oxide of Ti, V, Nb, Ta, Mo or W, the gap in r²SCAN is typically 0 to 15% below the measured edge of absorption, by our tests."], "values": {"mean_charges_e": {"Li": 0.91, "Ge": 2.51, "Ta": 3.11, "O": -1.31}, "mean_basin_volumes_Å3": {"Li": 3.4, "Ge": 7.9, "Ta": 8.9, "O": 16.0}}, "structure": {"cell": {"a": 7.599, "b": 8.104, "c": 7.492, "beta": 119.58}, "sites": [["Li", "4e", 0, 0.3078, 0.25], ["Ge", "4e", 0, 0.6388, 0.25], ["Ta", "4a", 0, 0, 0], ["O", "4e", 0, 0.0675, 0.25], ["O", "8f", -0.0013, 0.2381, 0.558], ["O", "8f", 0.1985, 0.4962, 0.3489]], "relaxed_in": "r²SCAN", "starting_structure": "a measured one from the Crystallography Open Database"}, "ground_state": {"method": "r²SCAN", "program": "our DFT code", "energy_above_hull_meV_per_atom": 8, "magnetic_order": "none"}, "run_times": {"this_property": ["Our DFT code, r²SCAN single point with Bader charges (16 atoms, 180 k-points): 24 s on 4 vCPUs (AMD EPYC)."]}}